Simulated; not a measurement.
{"formula": "LaY2Sb3", "space_group": "Immm", "property": "optical response and colour of a metal", "method": {"name": "r²SCAN+rVV10", "program": "dft", "known_error": "In our tests on 21 metals, its reflectance near 633 nm missed the measured one by 4 percentage points in the median, but by 19 to 28 in copper, TiN and AuAl₂, and in an earlier test by 38 in VN."}, "notes": ["The spectrum is that of independent particles, without local fields or spin–orbit coupling. The free electrons' damping isn't calculated, but taken as 0.1 eV. The transitions between bands are smeared by 0.1 eV, and their lifetimes, which would smooth peaks and dips, are left out.", "A reflectance is a flat surface's at normal incidence, and the colour is that of its mirror reflection in daylight. They and ε are means over polarisations. The film is free-standing and has that mean ε, and the sunlight is AM1.5G. The sphere is far smaller than the wavelength, and a value for a range is a mean over photon energy. The dip is the lowest clear local minimum from 390 to 750 nm, and its place is only rough.", "r²SCAN+rVV10 misplaces the f levels of La, so the transitions from or to them are unreliable.", "The lowest plasmon is taken as the first energy at which ε₁ rises through zero with an ε₂ under 2, or under 5 if that zero is sharp. The strongest peak of energy loss can lie far higher. Over 8 eV ε₁ often grazes zero, so the plasmon can be many eV wide, and another zero could have counted. Its energy hasn't been tested against measurement."], "caution": "The crystal's structure or ground state is in some doubt; see the notes after the results.", "structure": {"cell": {"a": 4.453, "b": 6.321, "c": 13.353}, "sites": [["La", "2a", 0, 0, 0], ["Y", "4i", 0, 0, 0.3351], ["Sb", "2d", 0.5, 0, 0.5], ["Sb", "4j", 0.5, 0, 0.1739]], "relaxed_in": "r²SCAN+rVV10", "starting_structure": "a calculated one from the Alexandria database"}, "values": {"unscreened_plasma_energy_of_free_electrons_eV": 1.79, "polarisation_of_plasmon_and_onset": "none, as they are those of the mean ε", "lowest_plasmon_eV": 14.47, "interband_onset_eV": null, "reflectance_percent": {"450 nm": 38, "550 nm": 38, "633 nm": 38, "650 nm": 38}, "permittivity_at_633_nm": {"ε1": 9.1, "ε2": 11}, "dip_in_reflectance": {"wavelength_nm": 450, "reflectance_percent": 38}, "interband_ε2": {"0.5 eV": 1.1, "0.75 eV": 4.4, "1 eV": 12, "1.25 eV": 15, "1.5 eV": 12, "2 eV": 11, "3 eV": 11, "5 eV": 10}, "colour_CIELAB": {"L*": 68, "a*": 0, "b*": 1, "C*": 1}, "sunlight_absorbed_by_an_opaque_piece_percent": 60, "daylight_through_a_10_nm_film_percent": 36, "width_of_hyperbolic_range_eV": 0.0, "absorption_of_a_small_sphere_in_water_um2_per_um3": {"400 to 700 nm": 12, "700 to 1350 nm": 4.7}, "mean_interband_ε2_from_800_to_2500_nm": 9.4}, "ground_state": {"method": "r²SCAN+rVV10", "program": "dft", "energy_above_hull_meV_per_atom": 16, "magnetic_order": "none"}, "notes_on_the_results": {"notes": ["The mean ε₁ first rises through zero at 0.43 eV, but with an ε₂ of 5.4 that is too damped to count as a plasmon. The lowest zero that is sharp, or has little loss, is the plasmon at 14.47 eV.", "Up to 8 eV, the mean ε₂ of the transitions between bands has a local peak of 15 at 1.2 eV. It is already over 1 at 0.3 eV, the lowest energy that is looked at, so no onset is given. A clear window, in which it stays under 1 just above the plasmon, is looked for only where the plasmon lies under 5 eV.", "The absorption of a small sphere of it in water has no strong, clear peak between 0.5 and 5 eV, but rises to 48 μm² per μm³ by 5 eV. The sphere's plasmon needs ε₁ near −3.5 and a small ε₂.", "The remaining notes are on the crystal's structure and ground state.", "Another structure of this formula, one from OQMD in space group P-3m1, lies 9 meV per atom below the crystal."]}, "run_times": {"this_property": ["r²SCAN+rVV10 single point with independent-particle optics (6 atoms, 320 k-points, 160-point k-mesh for the optics, 113 bands, k·p interpolation between the k-points): 51 s on 4 vCPUs (AMD EPYC)."]}}